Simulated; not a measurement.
{"formula": "CaYAl3O7", "space_group": "Cmm2", "property": "orbital make-up of the electronic states", "method": {"name": "r²SCAN, with Löwdin's projections of the states", "program": "our DFT code", "known_error": "In our tests on 61 crystals, our DFT code and VASP agreed within 0.05 eV on a centre and 1 point on a share nine times in ten, but another choice of orbitals often changes a share by 10 to 60% of itself, and typically moves a centre by 0.1 eV, or by 0.3 for an early metal's d and 0.7 for a metal's p."}, "notes": ["Our DFT code projects the states on free atoms' orbitals, made orthogonal by Löwdin's method, and our own script averages over energy, so counts and shares are approximate.", "A shell's centre is the mean energy of the middle 80% of its filled states, over all its element's atoms, and its marks are the means around their 10% and 90% points. Its count includes its share of the bonds, so a formally empty shell has one too.", "What a shell has below the lowest energy that is counted, as in the 2s bands of N, O and F, is left out, so its count can be short.", "Energies are from the valence-band top, and states are counted down to −12 eV. A shell may have gaps between its marks, so its centre is a mean and needn't be a level. Weight in a distant band can pull a mark far out, and the centre too.", "The shares of the highest filled and the lowest empty state are means over any states that are degenerate with them. Those within 0.3 eV can differ, since a flatter band nearby can outweigh that state.", "The empty d shell of Ca is projected on for the shares, and not for the counts.", "The d shells of Ca and Y are wide enough to take in part of the neighbours' states, so their weight in the filled states can be too high.", "The remaining notes are on the crystal's structure and ground state.", "The gap in r²SCAN is typically 20 to 30% too narrow, by our tests."], "caution": "Some of these results are doubtful; see the notes after them.", "values": {"filled_shells": {"Y 4d": {"electrons_per_atom": 1.1, "centre_eV": -2.2, "lower_mark_eV": -4.2, "upper_mark_eV": -0.8}, "Al 3p": {"electrons_per_atom": 0.7, "centre_eV": -2.94, "lower_mark_eV": -4.3, "upper_mark_eV": -1.3}, "O 2p": {"electrons_per_atom": 5.2, "centre_eV": -1.86, "lower_mark_eV": -4.0, "upper_mark_eV": -0.4}}, "shares_within_0.3_eV_of_the_valence_band_top_percent": {"O 2p": 95, "Ca 3d": 2, "Al 3p": 1, "Y 4d": 1, "the rest": 2}, "shares_within_0.3_eV_of_the_conduction_band_bottom_percent": {"Y 4d": 14, "O 2p": 8, "Ca 3d": 5, "Al 3p": 2, "the rest": 70}, "shares_of_the_highest_filled_state_percent": {"O 2p": 97, "Y 4d": 1, "Al 3p": 1, "the rest": 2}, "shares_of_the_lowest_empty_state_percent": {"Y 4d": 11, "O 2p": 6, "Ca 3d": 5, "Al 3p": 1, "the rest": 77}}, "structure": {"cell": {"a": 10.866, "b": 10.878, "c": 5.042}, "sites": [["Ca", "4e", 0, 0.1599, 0], ["Y", "4d", 0.3391, 0, 0.0316], ["Al", "4c", 0.25, 0.25, 0.516], ["Al", "4d", 0.146, 0, 0.4729], ["Al", "4e", 0, 0.3562, 0.5596], ["O", "2a", 0, 0, 0.3347], ["O", "2b", 0, 0.5, 0.7177], ["O", "4d", 0.1529, 0, 0.8146], ["O", "4e", 0, 0.3688, 0.2163], ["O", "8f", 0.1248, 0.2863, 0.7169], ["O", "8f", 0.2214, 0.1225, 0.3118]], "relaxed_in": "r²SCAN", "starting_structure": "a calculated one from the Alexandria database"}, "ground_state": {"method": "r²SCAN", "program": "our DFT code", "energy_above_hull_meV_per_atom": 34, "magnetic_order": "none"}, "notes_on_the_results": {"notes": ["The rest of the states lies in shells that aren't named, such as most elements' outer s, or in no orbital, as between the atoms. At the conduction-band bottom it is so large that the named shells are a poor description. Most metals' empty p shells aren't projected on, so their neighbours' counts and shares take in part of that weight."]}, "run_times": {"this_property": ["Our DFT code, r²SCAN single point with density of states, 2 runs (24 atoms, 80 k-points, 704-point k-mesh for the density of states): 46 to 59 s each on 16 vCPUs (AMD EPYC).", "Of these, the runs added for the analysis of the shells (methods run: r²SCAN) used 12 vCPU-minutes.", "Of these, the runs added for the analysis of the band edges (methods run: r²SCAN) used 16 vCPU-minutes.", "A calculation may also rest on runs that weren't added for it."]}}